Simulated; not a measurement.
{"material": "rutile TiO₂ with 1 Zn for Ti and 2 Ta for Ti in 16 formula units, in the lowest arrangement found, stress-free", "wanted": "its energy against competing phases", "series": ["rutile TiO₂ with n times 1 Zn for Ti and 2 Ta for Ti, in the lowest arrangement found, stress-free: the share changes", "rutile TiO₂ with 1 M for Ti and 2 Ta for Ti in 16 formula units, in the lowest arrangement found, stress-free: M changes", "rutile TiO₂ with 1 Zn for Ti in 16 formula units, made neutral, in the lowest arrangement found, stress-free: what makes it neutral changes", "rutile TiO₂ with 1 Zn for Ti and 2 M for Ti in 16 formula units, in the lowest arrangement found, stress-free: M changes"], "method": "Plane-wave PAW DFT in VASP 6.6.1 (a patched build, r10), at 0 K and without spin, in a neutral periodic cell, Ti₁₃ZnTa₂O₃₂. It has a cutoff of 600 eV, mostly the GW potentials, a correction for Pulay stress, and 8 k-points, moved a quarter of a step off Γ. The learned potential PET-MAD relaxed all 27 distinct arrangements of the added and missing atoms. It then searched for distortions from 201 shaken starts, and PBEsol relaxed its lowest 6 minima and went on from the lowest. The arrangements had two searches, of which the second and longer favoured symmetric ones, and replaced the first only if PBEsol put it 3 meV per formula unit lower. Each functional relaxed the atoms and the lattice itself, and went on downhill wherever a vibration at Γ was unstable, alone or with a strain, whose stiffness was taken from the learned potential. So only distortions with this cell's period were tried. Each other phase has its own search and relaxations, in a cell and on a k-mesh of its own. The α-PbO₂-type cell had no test of its vibrations in DFT. HSE06's energies are for the r²SCAN+rVV10 structures, as PBEsol's on a fine k-mesh plus the hybrid's change from it on a coarse one.", "definitions": "A formula unit is that of the undoped host, TiO₂, with its share of any added or missing atoms. Energies have no zero-point or thermal part, and no surfaces. A cell's framework is the bonds of the cations on Ti's sites, up to 1.3 times each one's mean length. The cell counts as its phase while it keeps most of the ideal framework's bonds, gains few others, and keeps roughly its shape, so it may be tilted, distorted, or rebuilt around a dopant. Coordinations are Hoppe's effective ones.", "known_errors": ["Against measurements, where the first method is judged by marks that were set beforehand.", "The enthalpy from undoped rutile to anatase, brookite and α-PbO₂-type TiO₂, in r²SCAN+rVV10, PBEsol, the LDA and HSE06: 3 changes are off by 169%, 287%, 240% and 305% of their mean size (mark 50%); the sign is right in 0, 0, 0 and 0 of 3 (mark 100%). That misses.", "Every method here puts undoped anatase, brookite and α-PbO₂-type TiO₂ below rutile, though all three are measured to lie above it.", "In four cases, finer k-meshes moved these energies by up to 1.5 meV per formula unit (6% of that difference), and HSE06's by up to 4 meV (1% of that one).", "A doped cell is one arrangement, and not an average over them. So the arrangement, and the cell's shape, can decide the sign of a change, and of a trend with the share.", "The learned potential slightly favours polar forms. Of the first 135 cells that were searched again from another seed, two ended lower, by 1 and 4 meV per formula unit. "], "the anatase phase's energy over the rutile one's, in meV per formula unit": {"r²SCAN+rVV10": 17.5, "PBEsol": -42.7, "LDA": -14.0, "HSE06": -76.6, "methods_agree_on_the_sign": "no"}, "the α-PbO₂-type phase's energy over the rutile one's, in meV per formula unit": {"r²SCAN+rVV10": -27.0, "PBEsol": -21.6, "LDA": -28.5, "HSE06": -10.8, "methods_agree_on_the_sign": "yes"}, "changes": {"from": "rutile TiO₂, stress-free", "the anatase phase's energy over the rutile one's, in meV per formula unit": {"r²SCAN+rVV10": 21.8, "PBEsol": 20.1, "LDA": 20.6, "HSE06": 14.7, "methods_agree_on_the_sign": "yes"}, "the α-PbO₂-type phase's energy over the rutile one's, in meV per formula unit": {"r²SCAN+rVV10": -0.4, "PBEsol": 0.8, "LDA": 0.0, "HSE06": -4.6, "methods_agree_on_the_sign": "too close to tell"}}, "each_phase_in_r²SCAN+rVV10": {"rutile": {"space_group": "Cm", "a_b_c_A": [4.614, 4.614, 2.972], "volume_per_formula_unit_A3": 31.64, "mean_bond_A_and_coordination": {"Ti": [1.954, 5.9], "Ta": [1.975, 6.0], "Zn": [2.058, 6.0]}, "framework's_bonds": {"ideal": 96, "lost": 0, "new": 0}, "largest_shift_from_an_ideal_site_A": 0.12, "HSE06_gap_eV": 3.43}, "anatase": {"space_group": "P-4m2", "a_b_c_A": [3.788, 3.788, 9.675], "volume_per_formula_unit_A3": 34.71, "mean_bond_A_and_coordination": {"Ti": [1.946, 5.9], "Zn": [2.026, 5.4], "Ta": [1.971, 5.9]}, "framework's_bonds": {"ideal": 96, "lost": 0, "new": 0}, "largest_shift_from_an_ideal_site_A": 0.22, "HSE06_gap_eV": 3.69}, "α-PbO₂-type": {"space_group": "C2", "a_b_c_A": [4.567, 5.535, 4.917], "volume_per_formula_unit_A3": 31.07, "mean_bond_A_and_coordination": {"Ti": [1.941, 5.5], "Zn": [2.054, 5.6], "Ta": [1.968, 5.7]}, "framework's_bonds": {"ideal": 96, "lost": 0, "new": 0}, "largest_shift_from_an_ideal_site_A": 0.12, "HSE06_gap_eV": 4.3}}, "run_times": ["a search with the learned potential PET-MAD, 3 runs (48 atoms): 179 to 364 s each on 16 vCPUs (AMD EPYC).", "a search with the learned potential PET-MAD, 3 runs (48 atoms): 234 to 400 s each on 32 vCPUs (AMD EPYC).", "PBEsol relaxation in VASP, 22 runs (48 atoms): 102 to 1,358 s each on 32 vCPUs (AMD EPYC, Intel Xeon).", "PBEsol forces on displaced atoms in VASP, 16 runs (48 atoms): 1,726 to 4,028 s each on 32 vCPUs (AMD EPYC, Intel Xeon).", "r²SCAN+rVV10 relaxation in VASP, 5 runs (48 atoms): 658 to 2,570 s each on 32 vCPUs (AMD EPYC, Intel Xeon).", "PBEsol permittivity and Born charges by perturbation theory in VASP, 3 runs (48 atoms): 2,274 to 4,688 s each on 32 vCPUs (AMD EPYC, Intel Xeon).", "r²SCAN+rVV10 forces on displaced atoms in VASP, 13 runs (48 atoms): 1,071 to 2,907 s each on 32 vCPUs (AMD EPYC, Intel Xeon).", "r²SCAN+rVV10 forces on a crystal that slides across the grid in VASP, 3 runs (48 atoms): 508 to 2,797 s each on 16 vCPUs (AMD EPYC, Intel Xeon).", "r²SCAN+rVV10 relaxation under constant forces in VASP, 7 runs (48 atoms): 1,539 to 3,884 s each on 32 vCPUs (AMD EPYC, Intel Xeon).", "r²SCAN+rVV10 levels on a fine mesh in VASP (48 atoms): 1,627 s on 32 vCPUs (AMD EPYC).", "PBEsol relaxation under constant forces in VASP, 3 runs (48 atoms): 796 to 1,216 s each on 32 vCPUs (AMD EPYC).", "PBEsol levels on a fine mesh in VASP, 4 runs (48 atoms): 664 to 1,229 s each on 32 vCPUs (AMD EPYC, Intel Xeon).", "LDA relaxation in VASP, 3 runs (48 atoms): 218 to 1,151 s each on 32 vCPUs (AMD EPYC, Intel Xeon).", "LDA forces on displaced atoms in VASP, 5 runs (48 atoms): 348 to 2,169 s each on 32 vCPUs (AMD EPYC, Intel Xeon).", "LDA permittivity and Born charges by perturbation theory in VASP (48 atoms): 2,827 s on 32 vCPUs (AMD EPYC).", "LDA relaxation under constant forces in VASP, 2 runs (48 atoms): 1,028 to 1,309 s each on 32 vCPUs (AMD EPYC, Intel Xeon).", "LDA levels on a fine mesh in VASP (48 atoms): 876 s on 32 vCPUs (Intel Xeon).", "HSE06 single point in VASP, 3 runs (48 atoms): 3,140 to 5,368 s each on 32 vCPUs (AMD EPYC, Intel Xeon).", "dielectric-dependent hybrid single point in VASP (48 atoms): 2,481 s on 32 vCPUs (Intel Xeon)."]}